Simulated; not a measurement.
{"fragment": "Cl", "formula": "Cl", "covered_by": "H*, 9 in the cell, or 7.8 a nm²", "face": "NiSi₂(111)", "about": "Part of a network of reactions for the thermal atomic layer deposition of NiSi2 on itself. The slab was cut from the crystal at rev-vdW-DF2's lattice (a = 5.437 Å), and is 10.9 Å thick, with its lowest 50% of atoms held and Si outermost. In rev-vdW-DF2 it had the lowest surface energy of 18 endings of 9 low-index faces that aren't polar, each in its smallest cell, at chemical potentials midway between those of the film's equilibria with its two neighbouring solids. In rev-vdW-DF2's tests of this slab with Cl, CO and an adatom, a finer k-mesh than the energies' moved an energy of adsorption by up to 0.02 eV (2.5%), a wider cell (where the site was the same) by 0.009 eV (1.1%), and more held layers by 0.01 eV (1.2%), where the percentages are of those energies' mean size.", "method": "Plane-wave PAW DFT in our DFT code. rev-vdW-DF2 made the structures and vibrations, from starts that learned potentials proposed, and r²SCAN+rVV10, optB88-vdW and RPBE are single points on those structures. optB88-vdW is close kin to rev-vdW-DF2, so their agreement shows little. RPBE has no dispersion, so it binds large fragments too weakly, to the slab and to each other. A star marks what is adsorbed. Energies are electronic, with no zero-point energy unless they say so. PET-MAD ran with D3 dispersion. The slab is Ni36Si72, with its lowest 54 atoms held, in a cell of 1.15 nm² by 25 Å, with a dipole correction. Its k-mesh is 2×2 shifted for structures and 3×3 shifted for energies, which are extrapolated from a Gaussian smearing of 0.2 eV. Each energy had a search for lower electronic states. rev-vdW-DF2's also tested for a magnet, and the other methods have spin only where it found one. In a bond or a structure the slab's atoms are marked (s) and the layer's (l), and z is from the slab's highest atom under the layer alone. Atoms count as bonded within 1.22 times the sum of their covalent radii plus 0.1 Å, and hollows of different stacking aren't told apart. Wavenumbers are with the slab held still, so by the reduced mass the stretch of a bond to one of its atoms is too low, by up to about half where that atom is much the lighter. The layer is held still too, so the stretch of a heavy atom's bond to one of its light atoms can be several times too low. The layer's copies are spectators, and whatever the equation names is added to them. Every structure has that same count, which stay whole on the slab but are arranged anew, and its energy is taken against the layer alone, as its own search arranged it, which needn't be the lowest way. What is added can squeeze the spectators into the rest of a small cell, which can cost more than on a wide face at this coverage. Only a metal atom that is added, bare or in a complex, may bond to spectators, and not if one of its ligands is their like. Any other bond to one counts as another species, and so as another step. Whether such a layer would form, or last at a process's temperature, isn't tested here.", "the_layer_alone_in_rev-vdW-DF2": {"copies_by_their_bonds": {"H to 1 Si": 9}}, "known_errors": ["Against 9 binding energies of H, O and small molecules on Ru, Rh and Ir, derived from measurements, the mean absolute error was 0.33 eV (29% of the mean size) in rev-vdW-DF2, 0.49 (43%) in r²SCAN+rVV10, 0.33 (29%) in optB88-vdW and 0.29 (25%) in RPBE. In rev-vdW-DF2, all of them were too strong. RPBE's error is mostly that of NH₃ and two alkanes, which it binds too weakly or not at all. In rev-vdW-DF2, 7 differences between them of over 0.2 eV (0.61 on average) were 25% off, and 100% had the right sign. So rev-vdW-DF2 missed our pass mark (0.2 eV and 25%, with differences under 50% off and 85% right in sign). Trends between faces are barely tested. No measured case had a halogen, a precursor or a large ligand, or was on Mo or a compound.", "That check is of clean faces. Among spectators only two values were checked, water's binding among O on Ru and CO's barrier to burning among O on Rh (with 0.44 of a layer, against the measured 0.5), and the mean absolute error was 0.18 eV (20% of the mean size) in rev-vdW-DF2, 0.33 (37%) in r²SCAN+rVV10, 0.18 (21%) in optB88-vdW and 0.27 (30%) in RPBE. These are too few for a pass.", "A lower arrangement may exist. A fragment that is no step's reactant has seldom had such a start.", "Of 161 random states and tops on covered faces, a search twice as long from another seed found one lower by over 0.1 eV for 29 (18%), by 1.12 eV at most, and only a higher one for 25. It found one for 1 of the 2 that had none.", "In 14 random cases with no spin in the narrower cells, VASP's r²SCAN+rVV10 gave the saddles' heights over their two ends within 0.008 eV of this program's on average (1.0% of their mean size), and 0.04 eV at worst."], "search": "The learned potential PET-MAD relaxed 65 starts, and then 32 changes to the lowest. Some were set aside, as a spectator rose out of contact with the slab (9 starts). Another learned potential relaxed the lowest again. DFT relaxed 3 of the proposed structures.", "reaction": "Cl(g) → Cl*", "its_energy_eV": {"covered": {"rev-vdW-DF2": -3.12, "r²SCAN+rVV10": -3.16, "optB88-vdW": -3.06, "RPBE": -2.7, "range": "0.46 eV, 15% of their mean size (0.10 eV without RPBE)", "signs": "agree"}, "clean": {"rev-vdW-DF2": -3.57, "r²SCAN+rVV10": -3.67, "optB88-vdW": -3.57, "RPBE": -3.21}}, "rise_from_the_clean_face_eV": {"rev-vdW-DF2": 0.45, "r²SCAN+rVV10": 0.52, "optB88-vdW": 0.51, "RPBE": 0.51, "range": "0.07 eV, 14% of their mean size (0.07 eV without RPBE)", "signs": "agree"}, "in_rev-vdW-DF2": {"bonded": "Cl to 1 Si", "bonded_on_the_clean_face": "Cl to 1 Si", "bonds_to_the_slab_Å": {"Cl1–Si(s)": [2.1]}, "bader_charge_e": -0.72, "work_function_eV": {"the_layer_alone": 4.84, "with_it": 4.98}, "to_the_nearest_spectators_Å": ["Cl1–H(l) 3.61", "Cl1–H(l) 3.82", "Cl1–H(l) 3.87"], "structure_Å": "Cl1 0.00 0.00 2.12; Si(s) -0.02 -0.01 0.02; H(l) -1.95 -2.99 1.56; H(l) 1.84 3.29 1.50; H(l) 3.82 0.03 1.49"}, "run_times": ["a search for a fragment's layers with the learned potential PET-MAD (135 atoms): 2,853 s on 16 vCPUs (AMD EPYC).", "anneals by molecular dynamics, and relaxations with a learned potential, and not DFT (117 atoms): 87 s on one shared H100.", "relaxations with a learned potential, and not DFT, 2 runs (117 to 118 atoms): 1 s each on one shared H100.", "rev-vdW-DF2 relaxation of a slab in our DFT code, 7 runs (117 to 118 atoms): 62 to 111 s each on 16 vCPUs (AMD EPYC, Intel Xeon).", "rev-vdW-DF2 single point on a slab in our DFT code, with a search for lower electronic states, 3 runs (117 to 118 atoms): 24 to 383 s each on 16 vCPUs (AMD EPYC).", "a search for a fragment's poses with the learned potential PET-MAD (109 atoms): 105 s on 16 vCPUs (AMD EPYC).", "a search for a fragment's poses among spectators with the learned potential PET-MAD (118 atoms): 266 s on 16 vCPUs (Intel Xeon).", "r²SCAN+rVV10 single point on a slab in our DFT code, with a search for lower electronic states, 2 runs (117 to 118 atoms): 212 to 495 s each on 16 vCPUs (AMD EPYC, Intel Xeon).", "optB88-vdW single point on a slab in our DFT code, with a search for lower electronic states, 2 runs (117 to 118 atoms): 57 to 61 s each on 16 vCPUs (AMD EPYC).", "RPBE single point on a slab in our DFT code, with a search for lower electronic states, 2 runs (117 to 118 atoms): 37 to 72 s each on 16 vCPUs (AMD EPYC).", "rev-vdW-DF2 force constants of an adsorbate by finite differences in our DFT code (118 atoms): 109 s on 16 vCPUs (AMD EPYC)."]}